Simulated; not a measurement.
{"formula": "LaIrIn", "space_group": "C2/m", "property": "Mössbauer parameters", "of": {"nucleus": "193Ir"}, "method": {"name": "r²SCAN", "program": "dft", "known_error": "These runs use's own PAW data, which differ from the ground state's."}, "notes": ["Spin–orbit coupling is left out, which can move the gradients at and beside Ir and In. In our tests it moved some heavy elements' by next to nothing, and Bi's in Bi₂Se₃ by over half."], "caution": "The crystal's structure or ground state is in some doubt; see the notes after the results.", "values": {"sites": {"Ir": {"isomer_shift_mm_per_s": 0.88, "quadrupole_splitting_mm_per_s": 7.65, "Vzz_1e21_V_per_m2": 47.4, "asymmetry": 0.53, "Vzz_axis": "towards a neighbouring La"}}}, "structure": {"cell": {"a": 11.88, "b": 4.744, "c": 5.298, "beta": 102.39}, "sites": [["La", "4i", 0.1318, 0, 0.319], ["Ir", "4i", 0.1992, 0, 0.8567], ["In", "4i", 0.4177, 0, 0.2023]], "relaxed_in": "r²SCAN", "starting_structure": "a guess, made by putting other elements into a structure that a learned potential had relaxed, and scaling its cell"}, "ground_state": {"method": "r²SCAN", "program": "dft", "energy_above_hull_meV_per_atom": 18, "magnetic_order": "none"}, "notes_on_the_results": {"notes": ["The parameters are for atoms at rest. Velocities are for the γ ray of 73 keV. The splitting has the sign of eQVzz, for the ground level's tabulated quadrupole moment Q of +751 mb (Stone, IAEA, INDC(NDS)-0833, 2021).", "By Löwdin's projections in the DFT code, Ir's d orbitals hold 8.10 electrons, and dxy + dx²−y² − (dxz + dyz)/2 − dz² is −0.03, with z along the axis of Vzz. These counts move charge from anions to cations, so they compare only between sites with like neighbours, and to about 0.03 electron. A positive imbalance makes Vzz more positive, but uneven p orbitals, which aren't counted, often outweigh it.", "The isomer shift is against Ir metal, from the density at the nucleus by a straight line that is fitted to the measured shifts of 7 sites. So few sites make the known error itself unsure, and five of them are complex ions, which we calculated in salts of our own choice.", "The remaining notes are on the crystal's structure and ground state.", "The crystal lies 18 meV per atom above another structure of this formula, one from Alexandria in space group Pnma."]}, "run_times": {"this_property": ["r²SCAN single point with electric field gradients (6 atoms, 2,808 k-points): 45 s on 16 vCPUs (Intel Xeon).", "r²SCAN single point with electric field gradients on a coarser k-mesh as a check (6 atoms, 1,452 k-points): 61 s on 4 vCPUs (Intel Xeon).", "r²SCAN single point (6 atoms, 720 k-points): 17 s on 16 vCPUs (Intel Xeon).", "Together these used 21 vCPU-minutes."]}}